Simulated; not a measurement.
{"material": "amorphous GaInO₃ on SiGe₃", "family": "amorphous insulators on silicon, germanium and other cubic channels", "design": {"channel": "SiGe3", "host": "Ga", "guest": "In", "share": 0.5, "nitrogen": 0}, "what": "one periodic stack of amorphous GaInO₃ and SiGe₃(001), with two interfaces", "formula": "Ga29In29Ge64O103Si24", "method": "A stack is periodic, with two abrupt interfaces on SiGe₃(001), and has no native oxide, interlayer, hydrogen or fixed charge. The insulator has just enough extra anions to take the electrons of the faces' cut bonds. The channel is an unstrained, ordered cell of eight atoms, and not a random alloy. The insulator was melted and quenched between the faces by the learned potential PET-MAD, with every mass set to 25 u, under restraints that keep the channel whole, its back bonds free of anions, the anions apart and the film unpolarised. Then r²SCAN relaxed it for up to about eight steps at one k-point, with the channel's inner planes held, and lined up the two sides by the potentials at their atoms. The insulator's edges are medians over 6 cells of the glass alone, which PET-MAD quenched and r²SCAN relaxed. They are from PBE0 with 1/ε∞ of exact exchange, in one snapshot of PET-MAD's zero-point and 300 K vibrations. The channel's edges are HSE06's at r²SCAN's lattice, with the valence edge raised as spin–orbit coupling raises r²SCAN's. The code is our DFT code, but for the channel's lattice and spin–orbit shift and the glass's ε∞, which are VASP's.", "check_against_measurements": {"summary": "This method failed its check, against internal photoemission from one group on 12 channels and photoemission from seven groups on silicon. Between channels, a change in the insulator's conduction edge over the channel's valence edge was 0.68 eV off (root mean square), where 0.5 was allowed and predicting no change gives 0.70. A change of insulator was 0.69 eV off for electrons, against 0.64, and 0.87 for holes, against 0.92. Without silica, both were about twice as far off as predicting no change. Against internal photoemission, the conduction edges of insulators other than silica lay 0.5 eV too low on silicon, on average, and 0.5 eV too high on germanium. Barriers for holes were 0.7 eV too high on average, and Al₂O₃'s and HfO₂'s on silicon 0.9 to 2.3 eV too high. Nine of the alloy channels weren't compared, SiGe among them. The channel's gap, which the barrier for electrons subtracts, is unchecked, as are the density, the permittivity and the bonds.", "properties": {}}, "caveats": ["The potential feels no long-range field, and it sets where the ions near the interface end up, and so the interface's dipole. Melting eight pairs again in r²SCAN moved their mean barriers by up to 0.7 eV, and the standard errors leave that out.", "A stack has a gap if r²SCAN gives it over 0.3 eV at its one k-point. The others are averaged in, and the mean is unsound if they are the majority.", "By our own rule, a cell is partly crystallised if its cations' strongest Bragg peak is over half a perfect crystal's. Glassy ones have 0.15 to 0.4 of it, and some lie between.", "The hybrid's gaps of these glasses can miss those of real films by about 2 eV either way. Silica's is 9.9 eV against a measured 8.9 (Afanas'ev and Stesmans, 2000)."], "this_stack": {"electron_barrier_ev": -0.534, "hole_barrier_ev": 3.099, "r2scan_gap_at_one_k_point_ev": 0.326}, "mean_of_all_stacks": {"electron_barrier_ev": null, "hole_barrier_ev": null, "percent_with_a_gap": 10.0}, "partly_crystallised": false, "strongest_bragg_peak_of_the_cations": 0.201, "mean_atom_of_the_channel_faces": {"bonds_to_insulator_anions": 2.062, "bonds_to_insulator_cations": 0.0, "bonds_along_the_face": 0.0, "share_with_under_four_bonds": 0.0}, "largest_force_left_ev_angstrom": 0.073, "quench_ps": 14.7, "structure_from_learned_potential": {"lattice_angstrom": [[11.229, 0.0, 0.0], [0.0, 11.229, 0.0], [0.0, 0.0, 32.797]], "sites_fractional": [["Ge", 0.0328, 0.0272, 0.4234], ["Ge", 0.2213, 0.2537, 0.4277], ["Ge", 0.9703, 0.4728, 0.4299], ["Ge", 0.2705, 0.7706, 0.4208], ["Ge", 0.4901, 0.9662, 0.4338], ["Ge", 0.7669, 0.2597, 0.4224], ["Ge", 0.5368, 0.5077, 0.4498], ["Ge", 0.7223, 0.7353, 0.4234], ["Ge", 0.3788, 0.1287, 0.3928], ["Ge", 0.3866, 0.6098, 0.3882], ["Ge", 0.8792, 0.1236, 0.3807], ["Ge", 0.8706, 0.6207, 0.3861], ["Si", 0.117, 0.3839, 0.3821], ["Si", 0.1356, 0.8856, 0.3808], ["Si", 0.621, 0.385, 0.3895], ["Si", 0.6172, 0.8754, 0.3817], ["Si", 0.2587, 0.0098, 0.3429], ["Si", 0.2505, 0.5037, 0.3433], ["Si", 0.7478, 0.9971, 0.3425], ["Si", 0.7452, 0.4986, 0.3438], ["Ge", 0.0028, 0.2528, 0.3402], ["Ge", 0.0013, 0.7522, 0.3444], ["Ge", 0.5011, 0.2541, 0.3466], ["Ge", 0.4949, 0.7445, 0.3421], ["Ge", 0.1264, 0.1236, 0.2996], ["Ge", 0.3736, 0.3764, 0.2996], ["Ge", 0.1264, 0.6236, 0.2996], ["Ge", 0.3736, 0.8764, 0.2996], ["Ge", 0.6264, 0.1236, 0.2996], ["Ge", 0.8736, 0.3764, 0.2996], ["Ge", 0.6264, 0.6236, 0.2996], ["Ge", 0.8736, 0.8764, 0.2996], ["Ge", 0.0014, 0.9986, 0.2558], ["Ge", 0.2486, 0.2514, 0.2558], ["Ge", 0.0014, 0.4986, 0.2558], ["Ge", 0.2486, 0.7514, 0.2558], ["Ge", 0.5014, 0.9986, 0.2558], ["Ge", 0.7486, 0.2514, 0.2558], ["Ge", 0.5014, 0.4986, 0.2558], ["Ge", 0.7486, 0.7514, 0.2558], ["Ge", 0.3736, 0.1236, 0.213], ["Ge", 0.3736, 0.6236, 0.213], ["Ge", 0.8736, 0.1236, 0.213], ["Ge", 0.8736, 0.6236, 0.213], ["Si", 0.1264, 0.3764, 0.213], ["Si", 0.1264, 0.8764, 0.213], ["Si", 0.6264, 0.3764, 0.213], ["Si", 0.6264, 0.8764, 0.213], ["Si", 0.2486, 0.9986, 0.1712], ["Si", 0.2486, 0.4986, 0.1712], ["Si", 0.7486, 0.9986, 0.1712], ["Si", 0.7486, 0.4986, 0.1712], ["Ge", 0.0014, 0.2514, 0.1712], ["Ge", 0.0014, 0.7514, 0.1712], ["Ge", 0.5014, 0.2514, 0.1712], ["Ge", 0.5014, 0.7514, 0.1712], ["Ge", 0.1264, 0.1236, 0.1284], ["Ge", 0.3736, 0.3764, 0.1284], ["Ge", 0.1264, 0.6236, 0.1284], ["Ge", 0.3736, 0.8764, 0.1284], ["Ge", 0.6264, 0.1236, 0.1284], ["Ge", 0.8736, 0.3764, 0.1284], ["Ge", 0.6264, 0.6236, 0.1284], ["Ge", 0.8736, 0.8764, 0.1284], ["Ge", 0.0058, 0.9922, 0.0837], ["Ge", 0.2531, 0.2533, 0.084], ["Ge", 0.0047, 0.4957, 0.0834], ["Ge", 0.2548, 0.7488, 0.0832], ["Ge", 0.5063, 0.9917, 0.0838], ["Ge", 0.7509, 0.2506, 0.0834], ["Ge", 0.5056, 0.4905, 0.0828], ["Ge", 0.7554, 0.749, 0.0839], ["Ge", 0.3778, 0.1197, 0.0436], ["Ge", 0.3783, 0.6158, 0.0413], ["Ge", 0.8751, 0.1173, 0.043], ["Ge", 0.8813, 0.623, 0.0404], ["Si", 0.1386, 0.3836, 0.0397], ["Si", 0.1377, 0.8766, 0.0394], ["Si", 0.6323, 0.37, 0.037], ["Si", 0.6369, 0.8716, 0.0399], ["Si", 0.2401, 0.0235, 0.9993], ["Si", 0.2417, 0.524, 0.9945], ["Si", 0.7435, 0.0103, 0.9983], ["Si", 0.7405, 0.5183, 0.999], ["Ge", 0.0254, 0.2288, 0.0055], ["Ge", 0.0287, 0.7336, 0.9969], ["Ge", 0.5233, 0.2122, 0.9976], ["Ge", 0.5256, 0.7234, 0.0004], ["O", 0.9516, 0.5726, 0.6862], ["In", 0.716, 0.6062, 0.9113], ["O", 0.2839, 0.3184, 0.676], ["O", 0.957, 0.8677, 0.6484], ["O", 0.8679, 0.3616, 0.4462], ["O", 0.6315, 0.3077, 0.8348], ["In", 0.8664, 0.2302, 0.751], ["O", 0.6462, 0.7768, 0.5416], ["In", 0.0075, 0.7689, 0.8087], ["O", 0.3897, 0.3485, 0.5415], ["O", 0.7152, 0.7272, 0.6305], ["Ga", 0.2255, 0.5413, 0.8132], ["Ga", 0.2051, 0.6456, 0.7282], ["In", 0.0584, 0.2716, 0.8257], ["O", 0.4119, 0.2842, 0.8759], ["Ga", 0.4887, 0.5999, 0.854], ["In", 0.0643, 0.8536, 0.5106], ["Ga", 0.791, 0.8633, 0.6489], ["Ga", 0.8816, 0.0285, 0.8241], ["Ga", 0.0009, 0.099, 0.6811], ["O", 0.8069, 0.299, 0.5568], ["O", 0.3158, 0.8739, 0.7321], ["Ga", 0.3267, 0.47, 0.6598], ["O", 0.7608, 0.1049, 0.7928], ["O", 0.4604, 0.7589, 0.654], ["O", 0.1478, 0.7342, 0.6818], ["O", 0.078, 0.0126, 0.9009], ["Ga", 0.3502, 0.1489, 0.918], ["O", 0.9207, 0.1669, 0.6253], ["Ga", 0.8787, 0.8595, 0.9102], ["Ga", 0.1233, 0.0371, 0.7681], ["O", 0.3637, 0.3625, 0.7681], ["In", 0.7449, 0.1284, 0.5811], ["In", 0.7576, 0.4421, 0.8147], ["O", 0.3416, 0.5782, 0.7044], ["O", 0.9654, 0.2504, 0.8779], ["O", 0.6518, 0.8205, 0.7899], ["Ga", 0.3983, 0.2031, 0.6645], ["O", 0.0879, 0.4962, 0.9094], ["O", 0.8066, 0.4875, 0.9561], ["O", 0.5741, 0.1204, 0.5513], ["O", 0.7832, 0.8072, 0.4672], ["O", 0.2845, 0.6686, 0.7799], ["O", 0.4948, 0.1621, 0.7855], ["O", 0.2241, 0.8117, 0.8816], ["O", 0.9351, 0.3731, 0.7886], ["In", 0.2028, 0.3101, 0.7326], ["O", 0.53, 0.2358, 0.6979], ["In", 0.537, 0.3302, 0.7522], ["O", 0.7218, 0.1613, 0.4603], ["O", 0.6894, 0.2395, 0.6293], ["Ga", 0.7176, 0.4175, 0.5345], ["O", 0.0692, 0.7066, 0.5974], ["O", 0.8472, 0.0031, 0.877], ["O", 0.0439, 0.7138, 0.7491], ["O", 0.7377, 0.4465, 0.6506], ["Ga", 0.5546, 0.8822, 0.8314], ["O", 0.9722, 0.9672, 0.4697], ["O", 0.0539, 0.9739, 0.7202], ["O", 0.6247, 0.6316, 0.7188], ["O", 0.5956, 0.4342, 0.4956], ["O", 0.4091, 0.5441, 0.4827], ["O", 0.4541, 0.2711, 0.6177], ["In", 0.55, 0.7419, 0.596], ["O", 0.0691, 0.2603, 0.5662], ["O", 0.9638, 0.7863, 0.8686], ["O", 0.6922, 0.2655, 0.9151], ["O", 0.9382, 0.737, 0.5281], ["Ga", 0.624, 0.1492, 0.8198], ["O", 0.333, 0.552, 0.8581], ["In", 0.2126, 0.3093, 0.5359], ["Ga", 0.5935, 0.3818, 0.6275], ["O", 0.9895, 0.7705, 0.9463], ["In", 0.249, 0.6651, 0.5784], ["Ga", 0.3009, 0.8292, 0.7865], ["O", 0.7361, 0.781, 0.9119], ["O", 0.2136, 0.5383, 0.6287], ["O", 0.1482, 0.49, 0.7473], ["O", 0.3685, 0.872, 0.4472], ["O", 0.3166, 0.9991, 0.9587], ["O", 0.1598, 0.9079, 0.8053], ["Ga", 0.489, 0.6325, 0.6875], ["In", 0.7156, 0.0891, 0.9103], ["O", 0.032, 0.513, 0.4769], ["O", 0.4904, 0.4929, 0.6537], ["O", 0.4618, 0.2298, 0.9491], ["O", 0.6005, 0.4461, 0.5741], ["Ga", 0.1947, 0.9805, 0.8635], ["O", 0.8248, 0.8086, 0.7048], ["O", 0.9922, 0.1214, 0.7926], ["O", 0.2337, 0.3454, 0.4719], ["Ga", 0.6636, 0.6644, 0.7737], ["O", 0.3025, 0.1324, 0.5548], ["In", 0.3133, 0.8713, 0.6699], ["In", 0.9235, 0.4017, 0.913], ["In", 0.3793, 0.854, 0.9121], ["O", 0.4733, 0.9013, 0.5714], ["O", 0.3108, 0.4689, 0.957], ["O", 0.8067, 0.5525, 0.5259], ["Ga", 0.5937, 0.9496, 0.537], ["O", 0.1938, 0.1327, 0.8344], ["Ga", 0.006, 0.8179, 0.7039], ["In", 0.7812, 0.9981, 0.478], ["O", 0.0698, 0.9744, 0.5651], ["O", 0.129, 0.1137, 0.9894], ["O", 0.3839, 0.0466, 0.6766], ["O", 0.9745, 0.2568, 0.9549], ["O", 0.7119, 0.9923, 0.6303], ["Ga", 0.4732, 0.4894, 0.5375], ["O", 0.4952, 0.7644, 0.8648], ["O", 0.6246, 0.6401, 0.4505], ["O", 0.6362, 0.1, 0.9827], ["In", 0.4291, 0.0294, 0.7418], ["O", 0.0861, 0.6117, 0.8297], ["Ga", 0.0592, 0.1247, 0.5946], ["In", 0.0933, 0.6773, 0.8941], ["In", 0.7703, 0.6089, 0.6759], ["In", 0.2205, 0.5438, 0.4787], ["O", 0.2049, 0.38, 0.8299], ["Ga", 0.5688, 0.3378, 0.8882], ["O", 0.1693, 0.7122, 0.4569], ["O", 0.2115, 0.2386, 0.918], ["O", 0.717, 0.3529, 0.7559], ["O", 0.6059, 0.0259, 0.8571], ["O", 0.3555, 0.0202, 0.8819], ["O", 0.639, 0.6143, 0.9832], ["O", 0.8366, 0.0938, 0.707], ["O", 0.9676, 0.4955, 0.6047], ["In", 0.3001, 0.9526, 0.5603], ["In", 0.7558, 0.934, 0.7485], ["O", 0.1257, 0.1377, 0.4459], ["In", 0.3399, 0.2344, 0.8171], ["O", 0.8071, 0.9791, 0.9549], ["O", 0.2482, 0.8528, 0.6123], ["O", 0.587, 0.5626, 0.8094], ["O", 0.4691, 0.763, 0.9538], ["O", 0.8937, 0.9013, 0.7896], ["In", 0.867, 0.3465, 0.6173], ["Ga", 0.0798, 0.8741, 0.6117], ["O", 0.23, 0.8053, 0.5308], ["Ga", 0.447, 0.2085, 0.5655], ["O", 0.7631, 0.9874, 0.5397], ["O", 0.031, 0.2392, 0.7137], ["O", 0.5787, 0.9644, 0.4787], ["O", 0.5643, 0.5058, 0.894], ["In", 0.2603, 0.4132, 0.8985], ["Ga", 0.7773, 0.7164, 0.5178], ["Ga", 0.0584, 0.5947, 0.6408], ["O", 0.1156, 0.05, 0.6415], ["O", 0.8192, 0.4976, 0.8717], ["O", 0.4224, 0.9273, 0.801], ["O", 0.1475, 0.6303, 0.9836], ["Ga", 0.0632, 0.1651, 0.9155], ["O", 0.8157, 0.5996, 0.7797], ["O", 0.2527, 0.1342, 0.7543], ["In", 0.9671, 0.5327, 0.7511], ["In", 0.989, 0.5608, 0.5449], ["In", 0.667, 0.1154, 0.6767], ["O", 0.6039, 0.9945, 0.7208], ["O", 0.1773, 0.5203, 0.5403], ["O", 0.4261, 0.621, 0.5692]]}, "structure_after_r2scan": {"lattice_angstrom": [[11.229, 0.0, 0.0], [0.0, 11.229, 0.0], [0.0, 0.0, 32.797]], "sites_fractional": [["Ge", 0.0299, 0.0251, 0.4225], ["Ge", 0.2188, 0.2486, 0.4269], ["Ge", 0.9696, 0.4702, 0.4282], ["Ge", 0.2671, 0.7715, 0.4195], ["Ge", 0.4853, 0.9629, 0.4331], ["Ge", 0.7682, 0.2561, 0.4235], ["Ge", 0.5301, 0.5084, 0.4479], ["Ge", 0.7191, 0.7324, 0.4236], ["Ge", 0.3787, 0.1276, 0.3933], ["Ge", 0.3827, 0.6096, 0.3889], ["Ge", 0.8764, 0.1221, 0.3806], ["Ge", 0.869, 0.6206, 0.3864], ["Si", 0.1175, 0.3806, 0.3819], ["Si", 0.1333, 0.8857, 0.38], ["Si", 0.6223, 0.3804, 0.3909], ["Si", 0.6161, 0.8736, 0.3823], ["Si", 0.2585, 0.0096, 0.3425], ["Si", 0.2496, 0.5027, 0.343], ["Si", 0.7462, 0.9956, 0.3421], ["Si", 0.7445, 0.497, 0.3439], ["Ge", 0.0017, 0.2509, 0.3399], ["Ge", 1.0, 0.7512, 0.3437], ["Ge", 0.5011, 0.2535, 0.3464], ["Ge", 0.4941, 0.7434, 0.342], ["Ge", 0.1264, 0.1236, 0.2996], ["Ge", 0.3736, 0.3764, 0.2996], ["Ge", 0.1264, 0.6236, 0.2996], ["Ge", 0.3736, 0.8764, 0.2996], ["Ge", 0.6264, 0.1236, 0.2996], ["Ge", 0.8736, 0.3764, 0.2996], ["Ge", 0.6264, 0.6236, 0.2996], ["Ge", 0.8736, 0.8764, 0.2996], ["Ge", 0.0014, 0.9986, 0.2558], ["Ge", 0.2486, 0.2514, 0.2558], ["Ge", 0.0014, 0.4986, 0.2558], ["Ge", 0.2486, 0.7514, 0.2558], ["Ge", 0.5014, 0.9986, 0.2558], ["Ge", 0.7486, 0.2514, 0.2558], ["Ge", 0.5014, 0.4986, 0.2558], ["Ge", 0.7486, 0.7514, 0.2558], ["Ge", 0.3736, 0.1236, 0.213], ["Ge", 0.3736, 0.6236, 0.213], ["Ge", 0.8736, 0.1236, 0.213], ["Ge", 0.8736, 0.6236, 0.213], ["Si", 0.1264, 0.3764, 0.213], ["Si", 0.1264, 0.8764, 0.213], ["Si", 0.6264, 0.3764, 0.213], ["Si", 0.6264, 0.8764, 0.213], ["Si", 0.2486, 0.9986, 0.1712], ["Si", 0.2486, 0.4986, 0.1712], ["Si", 0.7486, 0.9986, 0.1712], ["Si", 0.7486, 0.4986, 0.1712], ["Ge", 0.0014, 0.2514, 0.1712], ["Ge", 0.0014, 0.7514, 0.1712], ["Ge", 0.5014, 0.2514, 0.1712], ["Ge", 0.5014, 0.7514, 0.1712], ["Ge", 0.1264, 0.1236, 0.1284], ["Ge", 0.3736, 0.3764, 0.1284], ["Ge", 0.1264, 0.6236, 0.1284], ["Ge", 0.3736, 0.8764, 0.1284], ["Ge", 0.6264, 0.1236, 0.1284], ["Ge", 0.8736, 0.3764, 0.1284], ["Ge", 0.6264, 0.6236, 0.1284], ["Ge", 0.8736, 0.8764, 0.1284], ["Ge", 0.0039, 0.9928, 0.0842], ["Ge", 0.2514, 0.2548, 0.0844], ["Ge", 0.0027, 0.4968, 0.0842], ["Ge", 0.2526, 0.7493, 0.0835], ["Ge", 0.504, 0.9939, 0.0846], ["Ge", 0.7486, 0.2511, 0.084], ["Ge", 0.5024, 0.4922, 0.083], ["Ge", 0.7537, 0.7497, 0.0847], ["Ge", 0.3736, 0.1196, 0.0438], ["Ge", 0.3723, 0.6153, 0.0406], ["Ge", 0.8701, 0.1159, 0.0436], ["Ge", 0.8765, 0.622, 0.0411], ["Si", 0.1336, 0.3837, 0.0401], ["Si", 0.1326, 0.8753, 0.0393], ["Si", 0.6277, 0.3697, 0.0373], ["Si", 0.632, 0.8715, 0.0413], ["Si", 0.2325, 0.025, 0.0005], ["Si", 0.2329, 0.5225, 0.9946], ["Si", 0.7363, 0.0091, 0.9998], ["Si", 0.7328, 0.5201, 0.0004], ["Ge", 0.0183, 0.2302, 0.0074], ["Ge", 0.0216, 0.7323, 0.9978], ["Ge", 0.5177, 0.2132, 0.9977], ["Ge", 0.5197, 0.7274, 0.0017], ["O", 0.946, 0.5658, 0.6861], ["In", 0.6994, 0.6048, 0.9126], ["O", 0.2775, 0.3165, 0.6789], ["O", 0.9582, 0.8719, 0.6494], ["O", 0.8699, 0.3596, 0.4461], ["O", 0.6203, 0.3037, 0.8364], ["In", 0.8531, 0.2292, 0.7538], ["O", 0.64, 0.7715, 0.5426], ["In", 0.0005, 0.7671, 0.8097], ["O", 0.3831, 0.3449, 0.5418], ["O", 0.7118, 0.7265, 0.6316], ["Ga", 0.2124, 0.5354, 0.8122], ["Ga", 0.2001, 0.6474, 0.73], ["In", 0.0419, 0.2707, 0.828], ["O", 0.4, 0.2778, 0.876], ["Ga", 0.4746, 0.594, 0.8543], ["In", 0.0668, 0.8258, 0.5001], ["Ga", 0.7901, 0.8624, 0.6497], ["Ga", 0.8674, 0.0256, 0.8257], ["Ga", 0.005, 0.1014, 0.6902], ["O", 0.7924, 0.2958, 0.5539], ["O", 0.3236, 0.8698, 0.7338], ["Ga", 0.3185, 0.4659, 0.6613], ["O", 0.7468, 0.1002, 0.7941], ["O", 0.4524, 0.7555, 0.6539], ["O", 0.1509, 0.7473, 0.6869], ["O", 0.0679, 0.0092, 0.9044], ["Ga", 0.3401, 0.1455, 0.919], ["O", 0.8958, 0.1584, 0.6168], ["Ga", 0.8691, 0.8567, 0.9109], ["Ga", 0.1203, 0.0423, 0.7761], ["O", 0.3553, 0.3633, 0.7706], ["In", 0.7391, 0.1211, 0.5799], ["In", 0.7429, 0.4408, 0.8156], ["O", 0.334, 0.575, 0.7057], ["O", 0.9518, 0.2435, 0.8801], ["O", 0.6395, 0.8165, 0.7907], ["Ga", 0.3867, 0.1982, 0.6647], ["O", 0.0713, 0.4883, 0.9091], ["O", 0.796, 0.4887, 0.9569], ["O", 0.5664, 0.1137, 0.5526], ["O", 0.7807, 0.8027, 0.4681], ["O", 0.2761, 0.669, 0.7816], ["O", 0.4852, 0.1595, 0.7865], ["O", 0.2113, 0.8064, 0.8862], ["O", 0.9205, 0.3739, 0.7912], ["In", 0.1973, 0.3116, 0.7353], ["O", 0.5181, 0.2262, 0.6993], ["In", 0.525, 0.326, 0.7524], ["O", 0.728, 0.1595, 0.4628], ["O", 0.6749, 0.2366, 0.6286], ["Ga", 0.7073, 0.4161, 0.5325], ["O", 0.0566, 0.6917, 0.5987], ["O", 0.8376, 0.0026, 0.8789], ["O", 0.0316, 0.7112, 0.7501], ["O", 0.7286, 0.445, 0.6493], ["Ga", 0.5456, 0.8778, 0.8335], ["O", 0.9724, 0.9588, 0.4686], ["O", 0.0509, 0.9754, 0.7267], ["O", 0.6161, 0.6295, 0.7188], ["O", 0.5865, 0.4327, 0.4944], ["O", 0.4025, 0.5433, 0.4826], ["O", 0.4412, 0.2678, 0.618], ["In", 0.5425, 0.7407, 0.5961], ["O", 0.0683, 0.2579, 0.5684], ["O", 0.9578, 0.7864, 0.8696], ["O", 0.6869, 0.2653, 0.9152], ["O", 0.9362, 0.7331, 0.5287], ["Ga", 0.6114, 0.1455, 0.8218], ["O", 0.3193, 0.5451, 0.8575], ["In", 0.2072, 0.2969, 0.5346], ["Ga", 0.5828, 0.3797, 0.6265], ["O", 0.9756, 0.7642, 0.9472], ["In", 0.2412, 0.6569, 0.5795], ["Ga", 0.2977, 0.8291, 0.7878], ["O", 0.7258, 0.7789, 0.9091], ["O", 0.2027, 0.5338, 0.6313], ["O", 0.1419, 0.4921, 0.7511], ["O", 0.3622, 0.8715, 0.4474], ["O", 0.3091, 0.0024, 0.9594], ["O", 0.1537, 0.9009, 0.8081], ["Ga", 0.4804, 0.6298, 0.6874], ["In", 0.7055, 0.0868, 0.9125], ["O", 0.0291, 0.515, 0.4756], ["O", 0.4816, 0.488, 0.6548], ["O", 0.4572, 0.2274, 0.9483], ["O", 0.5923, 0.4443, 0.5735], ["Ga", 0.1814, 0.9724, 0.8665], ["O", 0.8232, 0.8102, 0.7054], ["O", 0.9765, 0.1205, 0.7952], ["O", 0.2298, 0.3404, 0.4716], ["Ga", 0.651, 0.661, 0.7739], ["O", 0.2991, 0.1268, 0.5526], ["In", 0.3034, 0.8673, 0.6711], ["In", 0.9032, 0.3948, 0.914], ["In", 0.3692, 0.8514, 0.9136], ["O", 0.4604, 0.8957, 0.5701], ["O", 0.2998, 0.4689, 0.9561], ["O", 0.799, 0.5505, 0.5254], ["Ga", 0.5828, 0.9445, 0.5361], ["O", 0.177, 0.1218, 0.8328], ["Ga", 0.005, 0.8227, 0.7057], ["In", 0.7799, 0.9928, 0.4779], ["O", 0.0714, 0.9759, 0.5697], ["O", 0.1231, 0.1168, 0.9903], ["O", 0.373, 0.042, 0.6773], ["O", 0.964, 0.2553, 0.9568], ["O", 0.7044, 0.9868, 0.6314], ["Ga", 0.4649, 0.4864, 0.5366], ["O", 0.4812, 0.7583, 0.8653], ["O", 0.6197, 0.6397, 0.4511], ["O", 0.6304, 0.0996, 0.9828], ["In", 0.4261, 0.0283, 0.7418], ["O", 0.0744, 0.6067, 0.8302], ["Ga", 0.0484, 0.1231, 0.5978], ["In", 0.0801, 0.6701, 0.8957], ["In", 0.7627, 0.6048, 0.6761], ["In", 0.2169, 0.5377, 0.4784], ["O", 0.1919, 0.3722, 0.8298], ["Ga", 0.5565, 0.3326, 0.8899], ["O", 0.1658, 0.7115, 0.4569], ["O", 0.2004, 0.2343, 0.9175], ["O", 0.7041, 0.3494, 0.757], ["O", 0.5954, 0.0225, 0.8597], ["O", 0.3418, 0.0162, 0.8827], ["O", 0.6324, 0.6172, 0.9843], ["O", 0.8351, 0.0988, 0.7074], ["O", 0.9567, 0.4818, 0.6018], ["In", 0.2832, 0.9486, 0.5616], ["In", 0.7475, 0.9282, 0.7498], ["O", 0.1212, 0.1353, 0.4457], ["In", 0.3275, 0.227, 0.8177], ["O", 0.7986, 0.9739, 0.9564], ["O", 0.2349, 0.8459, 0.6138], ["O", 0.5743, 0.5591, 0.8097], ["O", 0.4702, 0.769, 0.9542], ["O", 0.8806, 0.8967, 0.7924], ["In", 0.8504, 0.339, 0.6141], ["Ga", 0.0661, 0.8549, 0.608], ["O", 0.2175, 0.7966, 0.5334], ["Ga", 0.4406, 0.2047, 0.5654], ["O", 0.7529, 0.979, 0.5392], ["O", 0.0239, 0.246, 0.7205], ["O", 0.5742, 0.9629, 0.478], ["O", 0.5494, 0.5011, 0.8949], ["In", 0.2458, 0.4097, 0.8985], ["Ga", 0.7732, 0.7149, 0.5186], ["Ga", 0.0421, 0.5723, 0.6387], ["O", 0.1095, 0.0858, 0.6485], ["O", 0.8029, 0.496, 0.8727], ["O", 0.4159, 0.929, 0.8036], ["O", 0.1389, 0.6289, 0.9828], ["Ga", 0.0513, 0.162, 0.9184], ["O", 0.802, 0.5948, 0.7789], ["O", 0.2479, 0.1348, 0.7565], ["In", 0.9588, 0.5316, 0.7529], ["In", 0.9817, 0.5514, 0.5423], ["In", 0.6627, 0.1138, 0.6763], ["O", 0.6013, 0.9947, 0.7213], ["O", 0.1707, 0.5171, 0.5402], ["O", 0.4186, 0.6155, 0.5704]]}, "definitions": "The barrier for holes is the channel's valence edge less the insulator's, and that for electrons is the insulator's conduction edge less the channel's. By our own rule, the glass's valence edge passes over one filled level for every 20 anions, which in oxides usually puts it 0.2 to 0.7 eV under the highest, and with nitrogen can put it further. Its conduction edge passes over up to as many empty levels that are spread over fewer than ten atoms.", "notes_on_the_results": {"why_null": "Most of this design's stacks have no gap, so charge can cross their interfaces and pin the line-up. The mean barriers are left null, as are those of each stack with no gap."}, "run_times": ["r²SCAN and HSE06 on the channel's crystal in our DFT code (8 atoms): 227 s on 16 vCPUs (AMD EPYC).", "melt, quench and vibrations of the glass with PET-MAD, 6 runs (120 atoms): 2,327 to 3,367 s each on 4 vCPUs (AMD EPYC).", "r²SCAN relaxation of the glass in our DFT code, 6 runs (120 atoms): 232 to 1,152 s each on 16 vCPUs (Intel Xeon).", "levels of the glass in our DFT code, once with HSE06 and twice with dielectric-dependent PBE0, 6 runs (120 atoms): 432 to 742 s each on 16 vCPUs (AMD EPYC, Intel Xeon).", "melt and quench of the insulator on the channel with PET-MAD, 10 runs (249 atoms): 565 to 1,381 s each on 16 vCPUs (AMD EPYC, Intel Xeon).", "r²SCAN relaxation of the stack in our DFT code, 10 runs (249 atoms): 275 to 1,226 s each on 16 vCPUs (AMD EPYC, Intel Xeon)."]}